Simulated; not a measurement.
{"formula": "ZrS2", "space_group": "P-3m1", "property": "spin–orbit splittings at the band edges", "method": {"name": "r²SCAN with spin–orbit coupling", "program": "dft", "known_error": "In our tests on 11 semiconductors with no atom heavier than tellurium, r²SCAN's split-off energies were typically 5% under the measured ones (in Carrier and Wei, arXiv:cond-mat/0403409), while its gaps are usually too narrow, and its spin splittings have had only one test against measurement (Sakano et al., arXiv:1205.3005)."}, "notes": ["The bands, and so the gap, were made self-consistent with spin–orbit coupling, with no atom moved.", "The crystal has an inversion, which with time reversal keeps every level twofold, so no band's spins are split.", "Coordinates of k are in the reciprocal axes of the conventional cell.", "The remaining notes are on the crystal's structure and ground state.", "The gap in r²SCAN+rVV10 is typically 20 to 30% too narrow, by our tests."], "values": {"r²SCAN_gap_without_the_coupling_eV": 1.18, "r²SCAN_gap_with_the_coupling_eV": 1.17, "valence_top_at": "near k = (0.05, 0.04, 0)", "conduction_bottom_at": "L", "valence_spin_splitting_meV": 0, "valence_spin_splitting_coefficient_α_eV_Å": 0, "conduction_spin_splitting_meV": 0, "conduction_spin_splitting_coefficient_α_eV_Å": 0}, "measured": ["Measured: band gap 1.7 eV.", "Measured: band gap 1.82 eV.", "Measured: band gap 1.68 eV (C6, indirect)."], "structure": {"cell": {"a": 3.674, "c": 5.86}, "sites": [["Zr", "1a", 0, 0, 0], ["S", "2d", "1/3", "2/3", 0.2462]], "relaxed_in": "r²SCAN+rVV10", "starting_structure": "a calculated one from the Materials Project"}, "ground_state": {"method": "r²SCAN+rVV10", "program": "dft", "energy_above_hull_meV_per_atom": 0, "magnetic_order": "none"}, "notes_on_the_results": {"notes": ["Without the coupling, neither edge is a threefold level that lies clear of the other bands, so no split-off energy is given."]}, "run_times": {"this_property": ["r²SCAN single point, 2 runs (3 atoms): 1 s (144 k-points) and 2 s (700 k-points) on 4 vCPUs (AMD EPYC).", "r²SCAN single point with band energies, 2 runs (3 atoms, 144 k-points): 2 s (bands at 127 k-points) and 2 s (bands at 41 k-points) on 4 vCPUs (AMD EPYC).", "r²SCAN+SOC single point with band energies (3 atoms, 144 k-points, with a search for the band edges): 29 s on 4 vCPUs (AMD EPYC).", "Together these used 2.4 vCPU-minutes."]}}